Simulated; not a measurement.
{"formula": "BaIrV2O8", "space_group": "P-3", "property": "Bader charges", "method": {"name": "r²SCAN, with Bader's analysis of the density", "program": "our DFT code", "known_error": "In our tests on over 100 crystals, our DFT code's and VASP's mean charges of an element differed by 0.01 e in the median, and by about 0.3 e at most, in perchlorates, where our DFT code's match a calculation with all the electrons."}, "notes": ["A Bader charge is not an oxidation state: in a salt it's usually smaller, and in an alloy it also counts how the atoms share the space.", "Our own script averages the atoms' charges, and gives any maximum of the density on a bond between two like atoms of a non-metal or metalloid to those atoms.", "The values leave out spin–orbit coupling.", "The remaining notes are on the crystal's structure and ground state.", "The ground state's two gaps alone don't show whether spin–orbit coupling has inverted the bands.", "The magnetic orders were compared without spin–orbit coupling, which is strong on Ir, and can change which is lowest.", "r²SCAN can choose the wrong magnetic order, or give one to a crystal that really has none."], "caution": "The crystal's structure or ground state is in some doubt; see the notes after the results.", "values": {"mean_charges_e": {"Ba": 1.68, "Ir": 2.01, "V": 2.23, "O": -1.02}, "mean_basin_volumes_Å3": {"Ba": 24.3, "Ir": 11.8, "V": 7.8, "O": 15.6}}, "structure": {"cell": {"a": 5.269, "c": 7.353}, "sites": [["Ba", "1a", 0, 0, 0], ["Ir", "1b", 0, 0, 0.5], ["V", "2d", "1/3", "2/3", 0.2706], ["O", "2d", "1/3", "2/3", 0.0459], ["O", "6g", 0.0616, 0.3189, 0.3352]], "relaxed_in": "r²SCAN", "starting_structure": "a calculated one from the Alexandria database"}, "ground_state": {"method": "r²SCAN", "program": "our DFT code", "energy_above_hull_meV_per_atom": 59, "magnetic_order": "antiferromagnetic", "kind_of_order_is_decided_in_this_method": false}, "notes_on_the_results": {"notes": ["The remaining notes are on the crystal's structure and ground state.", "The magnetic order is undecided, since the lowest states are too close to rank with confidence.", "Without a U, the gap in r²SCAN of a compound with moments on an open d shell can be several times too narrow.", "Spin–orbit coupling takes the ground state's largest spin moment from 0.45 to 0.17 μB."]}, "run_times": {"this_property": ["Our DFT code, r²SCAN single point with Bader charges (24 atoms, 96 k-points, spin-polarised): 36 s on 16 vCPUs (AMD EPYC)."]}}